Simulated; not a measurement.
{"formula": "FeAsS", "space_group": "P2_1/c", "property": "point defect", "of": {"defect": "Se on S's site"}, "method": {"name": "HSE06 supercell at one k-point, with the atoms held where r²SCAN left them after a search in PBEsol, and corrected for its size", "program": "VASP 6.6.1, with our DFT code for the band gap and the permittivities, and pydefect 0.10.1 for the correction"}, "notes": ["Charges from +2 to −2 were calculated, in a supercell of 72 atoms whose images lie 10.7 Å apart. There, at one mean-value k-point, away from Γ, VASP relaxed 15 defect structures with PBEsol, and then, with r²SCAN, the best at each charge that the defect held. A relaxation stops, often at its first step in the second functional, once it is predicted to gain under 4 meV more in the first or 8 meV in the second, and that gain is counted. One that runs out of steps may have up to 50 meV left. The size correction (after Kumagai and Oba) uses a static permittivity of 29 to 33 by axis.", "VASP then ran HSE06 on one of the defect's structures and on the perfect cell, with the atoms held. Those are the states that were stable in r²SCAN or might become so, and the hybrid hasn't tested any other charge. The valence-band top is the perfect cell's highest level, moved by r²SCAN's step from its k-point to the true top, and the gap of 1.3 eV is HSE06's by our DFT code.", "An electron that might trap itself beside it wasn't sought. Only the nearest neighbours are listed, so longer bonds may be left out.", "HSE06 may make the gap of a non-magnetic compound of Fe far too wide, as it does pyrite's by over 1 eV, so levels may lie nearer one edge or both than is given."], "structure": {"cell": {"a": 5.697, "b": 5.643, "c": 5.714, "beta": 111.72}, "sites": [["Fe", "4e", 0.2126, 0.0087, 0.2038], ["As", "4e", 0.3527, 0.6304, 0.1288], ["S", "4e", 0.1523, 0.1304, 0.8225]], "relaxed_in": "r²SCAN", "starting_structure": "a measured one from the Crystallography Open Database"}, "values": {"host_band_gap_eV": 1.28, "stable_charges": [0], "transition_levels": []}, "ground_state": {"method": "r²SCAN", "program": "our DFT code", "energy_above_hull_meV_per_atom": 5, "magnetic_order": "none"}, "notes_on_the_results": {"notes": ["The defect is neutral at every Fermi level, with no level found in the gap. No positive state was found to be stable in the gap. No negative state was found to be stable in the gap.", "Counting from the valence-band top, the study from r²SCAN's energies, in the same gap, has no level in the gap.", "At a charge of 0, it has 3 Fe at 2.27 Å and 1 As at 2.43 Å, where S had 3 Fe at 2.17 to 2.21 Å and 1 As at 2.37 Å.", "The remaining notes are on the crystal's structure and ground state.", "At its size, the gap in r²SCAN is typically 20 to 40% too narrow, by our tests, and can be under half the real one."], "on_the_method": {"known_error": "This sort of defect wasn't checked systematically, but donors' levels deeper than 0.1 eV were 0.3 eV from measured ones on average, and anion vacancies' 0.5 eV."}}, "run_times": {"this_property": ["Our DFT code, r²SCAN single point (12 atoms, 48 k-points): 8 s on 4 vCPUs (AMD EPYC).", "Our DFT code, HSE06 single point with band energies (12 atoms, 96 k-points, bands at 7 k-points): 3.3 min on 16 vCPUs (AMD EPYC).", "Our DFT code, HSE06 single point (12 atoms, 96 k-points): 1.8 min on 16 vCPUs (AMD EPYC).", "Our DFT code, r²SCAN single point with band energies (12 atoms, 5×5×5 k-mesh, bands at 4 k-points): 16 s on 4 vCPUs (AMD EPYC).", "Our DFT code, r²SCAN DFPT Γ-point phonons, permittivity and Born charges with their ground state (12 atoms, 150 k-points, further k-points of its own for the field's response): 57 s on 16 vCPUs (AMD EPYC).", "pydefect, finite-size charge corrections, 12 runs: 2 to 5 s each on 4 vCPUs (AMD EPYC), summing to 32 s.", "Its runs, timed or not, include those on the perfect crystal, and the semilocal search for the defect's structures."]}}